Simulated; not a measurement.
{"formula": "Sb5O7I", "space_group": "P2_1/c", "property": "the band gap in LAK, TASK, mTASK or HLE17, semilocal stand-ins for a hybrid", "method": {"name": "a meta-GGA made for gaps, starting from the crystal as relaxed in r²SCAN+rVV10", "program": "VASP 6.6.1", "settings": {"functional": "HLE17"}, "run_in": "HLE17", "in_general": "Each meta-GGA is self-consistent on the ground state's structure and magnetic order, without spin–orbit coupling. Against measured gaps, our mean signed errors for s–p semiconductors and for insulators over 4.5 eV were: TASK +0.1 and −0.5 eV, mTASK +0.4 and +0.5, LAK −0.2 and −2.4, HLE17 −0.3 and −1.7, and r²SCAN −0.6 and −2.5. All were low for oxides with empty d shells, and TASK averaged −0.7 in oxides and fluorides. VASP gives the levels, and our own scripts find the band edges. Any check in GPAW calls Libxc through a wrapper of our own for LAK and HLE17, and makes some of its PAW files afresh.", "caveats": ["HLE17's authors scaled its exchange and correlation empirically, partly to match semiconductors' measured band gaps, and this crystal may have been among those used."]}, "values": {"band_gap_in_HLE17_in_eV": 2.99, "excess_of_the_least_direct_gap_over_the_band_gap_in_HLE17_in_eV": 0.05}, "structure": {"cell": {"a": 6.77, "b": 12.652, "c": 13.475, "beta": 121.19}, "sites": [["Sb", "4e", 0.0424, 0.2363, 0.0963], ["Sb", "4e", 0.3268, 0.241, 0.4332], ["Sb", "4e", 0.3263, 0.5506, 0.0814], ["Sb", "4e", 0.3308, 0.548, 0.5721], ["Sb", "4e", 0.3441, 0.7438, 0.2581], ["O", "4e", 0.0189, 0.6116, 0.5025], ["O", "4e", 0.102, 0.6709, 0.0418], ["O", "4e", 0.3383, 0.2479, 0.5869], ["O", "4e", 0.3964, 0.6681, 0.4948], ["O", "4e", 0.4578, 0.633, 0.7147], ["O", "4e", 0.4754, 0.6164, 0.004], ["O", "4e", 0.4804, 0.1383, 0.2766], ["I", "4e", 0.0318, 0.0051, 0.7446]], "relaxed_in": "r²SCAN+rVV10", "starting_structure": "a measured one from the Crystallography Open Database"}, "notes_on_the_results": {"notes": ["Band gap in HLE17, by VASP, on the structure that r²SCAN+rVV10 gave: 2.99 eV, indirect, from Γ to the zone-boundary point k = (0.5, 0, −1). The least direct gap is 3.04 eV, at Γ. Here k is in the reciprocal axes of the conventional cell.", "Band gap in r²SCAN+rVV10 itself, by our DFT code in the ground state: 2.98 eV, direct, at Γ."]}, "run_times": {"this_calculation": ["VASP, HLE17 ground state and band-edge search (52 atoms, 12 k-points): 69 min on 16 vCPUs (AMD EPYC)."]}}